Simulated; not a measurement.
{"material": "ZrO2 with Sr on 6.25% of the cation sites and compensating vacancies on 3.12% of the O sites, stress-free", "series": ["Fluorite oxides with 2 Sr on cation sites and 2 anion vacancies, in a cell of 32 formula units, stress-free: the host changes", "ZrO2 with n Sr on cation sites and n anion vacancies, in a cell of 32 formula units, stress-free: the number n changes", "ZrO2 with 2 X on cation sites and 2 anion vacancies, in a cell of 32 formula units, stress-free: the element X changes", "ZrO2 with 2 Sr on cation sites and 2 anion vacancies, in a cell of 32 formula units, stress-free: the dopants' arrangement changes"], "method": "Plane-wave PAW DFT in our DFT code, with static nuclei, in a neutral periodic cell of 32 formula units, Zr30Sr2O62. Structures were searched with the learned potential PET-MAD, which also proposed the steps, and relaxed on r²SCAN+rVV10's forces at the k-point (¼, ¼, ¼). Values in r²SCAN, PBEsol and LDA are each relaxed again in that functional, on its own lattice, and HSE06's are single points on the r²SCAN+rVV10 structures. Energies, gaps and charges are taken on four k-points that include Γ, after a search for lower electronic states, which also tries spin in the main method, and in the others if the gap is narrow. A gap is between the last filled and the first empty level there, a defect's included. The smooth cutoff is centred at 570 eV, or 510 eV in HSE06. The cell's edges are free and its angles held, but for the monoclinic phase's own. The polar phase's long axis is a, its polar and spacer layers alternate along b, and its polar axis is c. Space groups are those of the pure oxides. Each phase was tested for a plateau by relaxing its atoms further, towards 0.001 eV/Å, and then its cell if they moved, and any fall of over 0.5 meV per formula unit was kept. The cations are in one fixed quasi-random arrangement. Coordinations are Hoppe's effective ones, with their weighted bond lengths. PET-MAD tried each compensating vacancy or guest anion on each site in turn, separately in each stress-free phase. With several such vacancies that reaches only a few of their arrangements, so a phase's lowest one may lie several to tens of meV per formula unit under the one that is given. The search for the tetragonal phase leans against forms in which Hf and Zr lose their eighth bond, and of two searches for a sevenfold phase, one that keeps it whole is preferred to one that half collapses. Two cells' levels are lined up by the mean electrostatic potential at their O atoms. There is no vibrational, surface or interface energy.", "known_errors": ["The checks against measurements give mean differences, for r²SCAN+rVV10 unless another method is named. Our marks were set beforehand. A value's is in brackets, and changes between compositions or stresses have to be within 50% of their size, with 80% going the right way.", "The polar phase's lattice constants, against measured ones of HfO2 with Ce, Y or Zr and of ZrO2: 0.6% off on 16 values (mark 1%). This met our marks.", "The HSE06 gap, against a film of Hf0.5Zr0.5O2: 6% too high on 1 value (mark 10%). This met our marks.", "The tetragonal phase's energy over the monoclinic's at 0 K, against the heats of that change in hot HfO2 and ZrO2: 28% too high on 2 values (mark 30%); the change is 98% off. This missed our marks.", "Whether the dopants with which one lab found a high remanent polarisation (Y, La, Sr, Ba, Nd, Sm and Er) favour polar over monoclinic HfO2, at 6.25%, more than those with a low one (Al, Ga, In, Mg, Co and Ni): 42 of 42 pairs go the right way. This met our marks. The order within either group wasn't tested.", "Which way HfO2's phases move with more Y, Sr, Ba, Mg or Ce, against experiment: 5 of 6 go the right way. This met our marks. The wrong one is Mg's.", "Other dopants weren't checked, nor the effects of vacancies or strain.", "VASP's r²SCAN+rVV10 differs by 6% on 23 energies (of 36 meV per formula unit on average).", "In undoped crystals, on 33 energies (of 47 meV per formula unit on average), the differences from the RPA are 6% for r²SCAN+rVV10, 33% for r²SCAN, 13% for PBEsol, 35% for LDA and 50% for HSE06.", "A doped cell's stress-free phases are searched twice, the second time harder. So a lower form may remain.", "Another quasi-random arrangement of the dopants changed 84 energies between phases by 24% on average, and 28 meV per formula unit at most."], "doubts": ["Some of these results are doubtful; see the notes after them."], "energy_over_the_polar_phase_meV_per_formula_unit": {"monoclinic (P2₁/c)": {"r²SCAN+rVV10": 1.6, "r²SCAN": -14.4, "PBEsol": -17.2, "LDA": -3.8, "HSE06": -29.1, "methods_agree_on_the_sign": "too close to tell"}, "antipolar orthorhombic (Pbca)": {"r²SCAN+rVV10": -22.0, "r²SCAN": -19.9, "PBEsol": -19.5, "HSE06": -19.1, "methods_agree_on_the_sign": "yes among these, but there is no value in LDA"}, "tetragonal (P4₂/nmc)": {"r²SCAN+rVV10": -13.6, "r²SCAN": -7.7, "PBEsol": -14.3, "LDA": -34.1, "HSE06": -8.4, "methods_agree_on_the_sign": "yes"}}, "lowest_of_these": {"r²SCAN+rVV10": "antipolar", "r²SCAN": "antipolar", "PBEsol": "antipolar", "LDA": "tetragonal", "HSE06": "monoclinic"}, "r²SCAN+rVV10_over_the_polar_phase_in_two_other_quasi_random_arrangements_searched_once_meV_per_formula_unit": [{"monoclinic": -9.5, "antipolar": -46.0, "tetragonal": -27.4}, {"monoclinic": -9.7, "antipolar": -19.5, "tetragonal": -36.2}], "changes": {"from": "ZrO2, stress-free", "the monoclinic (P2₁/c) phase's energy over the polar phase's, in meV per formula unit": {"r²SCAN+rVV10": 35.8, "r²SCAN": 36.0, "PBEsol": 35.5, "LDA": 35.7, "HSE06": 33.6, "methods_agree_on_the_sign": "yes"}, "the antipolar orthorhombic (Pbca) phase's energy over the polar phase's, in meV per formula unit": {"r²SCAN+rVV10": -8.2, "r²SCAN": -9.9, "PBEsol": -8.3, "HSE06": -11.7, "methods_agree_on_the_sign": "yes among these, but there is no value in LDA"}, "the tetragonal (P4₂/nmc) phase's energy over the polar phase's, in meV per formula unit": {"r²SCAN+rVV10": -40.4, "r²SCAN": -38.1, "PBEsol": -40.3, "LDA": -44.2, "HSE06": -40.1, "methods_agree_on_the_sign": "yes"}, "the polar phase's gap, in eV": {"r²SCAN+rVV10": -0.46, "r²SCAN": -0.41, "PBEsol": -0.38, "LDA": -0.44, "HSE06": -0.48, "methods_agree_on_the_sign": "yes"}, "the polar phase's last filled and first empty levels, in eV": {"HSE06": [0.0, -0.49]}}, "phases": {"polar orthorhombic (Pca2₁)": {"search": "PET-MAD relaxed 283 starts, of which 212 kept this phase, and r²SCAN+rVV10 refined 14.", "r²SCAN+rVV10": {"a_b_c_A": [5.293, 5.067, 5.134], "volume_per_cation_site_A3": 34.42, "by_element": {"Sr": {"coordination": 6.2, "bond_A": 2.455, "bader_charge_e": 1.6}, "Zr": {"coordination": 6.5, "bond_A": 2.139, "bader_charge_e": 2.68}, "O": {"coordination": 3.3, "bond_A": 2.142, "bader_charge_e": -1.35}}, "mean_anion_shifts_from_fluorite_A": {"tetragonal_along_a": 0.347, "polar_along_c": 0.275, "antipolar_along_c": 0.272}, "rms_shift_from_the_pure_phase_A": 0.15}, "r²SCAN": {"a_b_c_A": [5.31, 5.079, 5.149]}, "PBEsol": {"a_b_c_A": [5.279, 5.056, 5.122]}, "LDA": {"a_b_c_A": [5.233, 5.022, 5.081]}, "gap_eV": {"r²SCAN+rVV10": 3.94, "r²SCAN": 3.99, "PBEsol": 3.49, "LDA": 3.46, "HSE06": 5.04}, "lowest_sites_found": [{"what": "anion vacancy", "bonded_sites": ["Sr", "Zr", "Zr"], "nearest_dopant_A": 2.0, "nearest_vacancy_A": 7.0}, {"what": "anion vacancy", "bonded_sites": ["Sr", "Zr", "Zr"], "nearest_dopant_A": 2.0, "nearest_vacancy_A": 7.0}]}, "monoclinic (P2₁/c)": {"search": "PET-MAD relaxed 171 starts, of which 171 kept this phase, and r²SCAN+rVV10 refined 18.", "r²SCAN+rVV10": {"a_b_c_A": [5.343, 5.166, 5.223], "angles_deg": [90.0, 90.0, 98.4], "volume_per_cation_site_A3": 35.65, "by_element": {"Sr": {"coordination": 5.7, "bond_A": 2.39, "bader_charge_e": 1.59}, "Zr": {"coordination": 6.5, "bond_A": 2.136, "bader_charge_e": 2.67}, "O": {"coordination": 3.3, "bond_A": 2.143, "bader_charge_e": -1.34}}}, "r²SCAN": {"a_b_c_A": [5.367, 5.183, 5.228], "angles_deg": [90.0, 90.0, 98.6]}, "PBEsol": {"a_b_c_A": [5.33, 5.159, 5.218], "angles_deg": [90.0, 90.0, 98.9]}, "LDA": {"a_b_c_A": [5.274, 5.117, 5.187], "angles_deg": [90.0, 90.0, 98.8]}, "gap_eV": {"r²SCAN+rVV10": 3.79, "r²SCAN": 3.86, "PBEsol": 3.38, "LDA": 3.32, "HSE06": 4.89}, "last_filled_and_first_empty_levels'_shifts_from_the_polar_phase_eV": {"HSE06": [0.0, -0.15]}, "lowest_sites_found": [{"what": "anion vacancy", "bonded_sites": ["Sr", "Zr", "Zr"], "nearest_dopant_A": 2.1, "nearest_vacancy_A": 4.8}, {"what": "anion vacancy", "bonded_sites": ["Sr", "Zr", "Zr"], "nearest_dopant_A": 2.0, "nearest_vacancy_A": 4.8}]}, "antipolar orthorhombic (Pbca)": {"search": "PET-MAD relaxed 171 starts, of which 171 kept this phase, and r²SCAN+rVV10 refined 6.", "r²SCAN+rVV10": {"a_b_c_A": [5.238, 5.07, 5.161], "volume_per_cation_site_A3": 34.27, "by_element": {"Sr": {"coordination": 7.3, "bond_A": 2.529, "bader_charge_e": 1.61}, "Zr": {"coordination": 6.6, "bond_A": 2.139, "bader_charge_e": 2.68}, "O": {"coordination": 3.3, "bond_A": 2.142, "bader_charge_e": -1.35}}}, "r²SCAN": {"a_b_c_A": [5.256, 5.08, 5.174]}, "PBEsol": {"a_b_c_A": [5.228, 5.058, 5.148]}, "gap_eV": {"r²SCAN+rVV10": 4.15, "r²SCAN": 4.16, "PBEsol": 3.64, "HSE06": 5.26}, "last_filled_and_first_empty_levels'_shifts_from_the_polar_phase_eV": {"HSE06": [-0.03, 0.2]}, "lowest_sites_found": [{"what": "anion vacancy", "bonded_sites": ["Zr", "Zr", "Zr"], "nearest_dopant_A": 3.7, "nearest_vacancy_A": 5.3}, {"what": "anion vacancy", "bonded_sites": ["Zr", "Zr", "Zr"], "nearest_dopant_A": 3.7, "nearest_vacancy_A": 5.3}]}, "tetragonal (P4₂/nmc)": {"search": "PET-MAD relaxed 203 starts, of which 186 kept this phase, and r²SCAN+rVV10 refined 18.", "r²SCAN+rVV10": {"a_b_c_A": [5.178, 5.111, 5.127], "volume_per_cation_site_A3": 33.92, "by_element": {"Sr": {"coordination": 7.8, "bond_A": 2.461, "bader_charge_e": 1.59}, "Zr": {"coordination": 6.7, "bond_A": 2.156, "bader_charge_e": 2.69}, "O": {"coordination": 3.4, "bond_A": 2.165, "bader_charge_e": -1.35}}, "rms_shift_from_the_pure_phase_A": 0.21, "share_of_Hf_and_Zr_with_eight_bonds_of_those_that_vacancies_allow": 0.98}, "r²SCAN": {"a_b_c_A": [5.2, 5.123, 5.138]}, "PBEsol": {"a_b_c_A": [5.158, 5.097, 5.114]}, "LDA": {"a_b_c_A": [5.102, 5.057, 5.074]}, "gap_eV": {"r²SCAN+rVV10": 4.54, "r²SCAN": 4.54, "PBEsol": 4.0, "LDA": 3.97, "HSE06": 5.68}, "last_filled_and_first_empty_levels'_shifts_from_the_polar_phase_eV": {"HSE06": [-0.11, 0.53]}, "lowest_sites_found": [{"what": "anion vacancy", "bonded_sites": ["Zr", "Zr", "Zr", "Zr"], "nearest_dopant_A": 4.0, "nearest_vacancy_A": 5.3}, {"what": "anion vacancy", "bonded_sites": ["Zr", "Zr", "Zr", "Zr"], "nearest_dopant_A": 4.0, "nearest_vacancy_A": 5.3}]}, "non-polar orthorhombic (Pbcn)": {"search": "PET-MAD relaxed 387 starts, of which 0 kept this phase, and r²SCAN+rVV10 refined 2.", "not_found": "In r²SCAN+rVV10 it relaxed to a structure nearer to the tetragonal phase. It ended 0.28 Å rms from the pure tetragonal phase, with 2 atoms over 0.7 Å from its sites, and 18% of the way to the antipolar phase. That end lies at +7.2 meV per formula unit from the polar phase."}}, "r²SCAN+rVV10_structure_of_the_polar_phase": {"cell_A": [[10.587, 0.0, 0.0], [0.0, 10.133, 0.0], [0.0, 0.0, 10.267]], "fractional_positions": {"Sr": "0.0012 0.9888 0.0025; 0.2492 0.4909 0.2474", "Zr": "0.0175 0.0110 0.4968; 0.9825 0.2452 0.2481; 0.9814 0.2449 0.7510; 0.0133 0.5170 0.0035; 0.0188 0.5072 0.4981; 0.9901 0.7399 0.2556; 0.9905 0.7324 0.7317; 0.2341 0.0164 0.2545; 0.2331 0.0057 0.7464; 0.2553 0.2326 0.9812; 0.2647 0.2392 0.5057; 0.2337 0.5088 0.7508; 0.2674 0.7455 0.9996; 0.2686 0.7435 0.4976; 0.5137 0.0132 0.0036; 0.5179 0.0082 0.5028; 0.5011 0.2368 0.2615; 0.4852 0.2433 0.7514; 0.5080 0.5093 0.9960; 0.5135 0.5139 0.4978; 0.4841 0.7461 0.2506; 0.4840 0.7434 0.7491; 0.7431 0.0107 0.2460; 0.7360 0.0120 0.7479; 0.7633 0.2461 0.9999; 0.7687 0.2430 0.5010; 0.7351 0.5110 0.2559; 0.7327 0.5105 0.7521; 0.7469 0.7378 0.0116; 0.7652 0.7455 0.5026", "O": "0.1443 0.1595 0.1314; 0.1174 0.1529 0.3768; 0.1318 0.1430 0.6239; 0.1207 0.1540 0.8660; 0.0497 0.4117 0.1735; 0.1770 0.4051 0.4564; 0.0631 0.4162 0.6903; 0.1871 0.4175 0.9450; 0.1211 0.6691 0.1151; 0.1170 0.6481 0.3798; 0.1357 0.6450 0.6225; 0.1122 0.6455 0.8688; 0.0712 0.9171 0.2208; 0.1918 0.9206 0.4457; 0.0627 0.9106 0.6864; 0.1925 0.9033 0.9169; 0.3869 0.1388 0.1247; 0.3723 0.1113 0.3751; 0.3874 0.1086 0.6253; 0.3666 0.1013 0.8730; 0.4210 0.3511 0.4160; 0.3152 0.3379 0.6870; 0.4262 0.3427 0.9280; 0.3921 0.6246 0.1167; 0.3780 0.6200 0.3809; 0.3825 0.6049 0.6266; 0.3633 0.6105 0.8727; 0.3262 0.8606 0.1702; 0.4337 0.8511 0.4236; 0.3217 0.8416 0.6758; 0.4448 0.8452 0.9253; 0.6357 0.1427 0.1277; 0.6235 0.1404 0.3788; 0.6350 0.1479 0.6271; 0.6107 0.1431 0.8789; 0.5365 0.4094 0.1758; 0.6721 0.4035 0.4236; 0.5665 0.4121 0.6800; 0.6790 0.4143 0.9284; 0.6308 0.6372 0.1310; 0.6186 0.6476 0.3779; 0.6345 0.6443 0.6275; 0.6120 0.6450 0.8770; 0.5802 0.9047 0.1708; 0.6865 0.9086 0.4242; 0.5714 0.9084 0.6752; 0.7024 0.9131 0.9286; 0.8762 0.1226 0.1306; 0.8689 0.1055 0.3771; 0.8849 0.1092 0.6231; 0.8559 0.1231 0.8673; 0.8021 0.3460 0.1798; 0.9265 0.3459 0.4252; 0.8144 0.3467 0.6742; 0.9245 0.3576 0.9228; 0.8755 0.6083 0.1263; 0.8644 0.6093 0.3755; 0.8825 0.6027 0.6246; 0.8671 0.6465 0.8787; 0.8346 0.8525 0.1596; 0.9346 0.8379 0.4406; 0.8210 0.8433 0.6838"}}, "notes_on_the_results": {"doubts": ["In LDA, the antipolar phase distorted past our own limits for counting it as that phase. It ended 0.45 Å rms from the pure antipolar phase, with 11 atoms over 0.7 Å from its sites, and 45% of the way to the cubic phase."]}, "run_times": ["one phase's search with PET-MAD, and its r²SCAN+rVV10 relaxations in our DFT code, 13 runs (94 atoms): 924 to 2,612 s each on 4 vCPUs (AMD EPYC).", "one phase's search with PET-MAD, and its r²SCAN+rVV10 relaxations in our DFT code, 7 runs (94 atoms): 1,687 to 3,641 s each on 8 vCPUs (AMD EPYC, Intel Xeon).", "tighter r²SCAN+rVV10 relaxations of the phases in our DFT code, 12 runs (94 atoms): 46 to 198 s each on 8 vCPUs (AMD EPYC, Intel Xeon).", "r²SCAN+rVV10 single points in our DFT code, with a search for lower electronic states and Bader charges (94 atoms): 766 s on 16 vCPUs (Intel Xeon).", "the phases, bands and saddle relaxed again in r²SCAN, in our DFT code, with steps from PET-MAD (94 atoms): 510 s on 8 vCPUs (AMD EPYC).", "tighter r²SCAN relaxations of the phases in our DFT code (94 atoms): 1,893 s on 8 vCPUs (Intel Xeon).", "r²SCAN single points in our DFT code, with a search for lower electronic states (94 atoms): 160 s on 16 vCPUs (AMD EPYC).", "the phases, bands and saddle relaxed again in PBEsol, in our DFT code, with steps from PET-MAD (94 atoms): 335 s on 8 vCPUs (AMD EPYC).", "tighter PBEsol relaxations of the phases in our DFT code (94 atoms): 292 s on 8 vCPUs (Intel Xeon).", "PBEsol single points in our DFT code, with a search for lower electronic states (94 atoms): 40 s on 16 vCPUs (AMD EPYC).", "the phases, bands and saddle relaxed again in LDA, in our DFT code, with steps from PET-MAD (94 atoms): 429 s on 8 vCPUs (AMD EPYC).", "tighter LDA relaxations of the phases in our DFT code (94 atoms): 295 s on 8 vCPUs (Intel Xeon).", "LDA single points in our DFT code, with a search for lower electronic states (94 atoms): 33 s on 16 vCPUs (AMD EPYC).", "HSE06 single points in our DFT code, with a search for lower electronic states (94 atoms): 44 s on one H200.", "r²SCAN+rVV10 single points in our DFT code, with a search for lower electronic states, 2 runs (94 atoms): 65 to 69 s each on 16 vCPUs (AMD EPYC)."]}